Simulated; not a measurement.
{"title": "On β-ZrF₄(-111), one Zr atom takes 1 hfac in exchange for the surface's halide", "sort": "ligand exchange", "process": "A model of a step in thermal atomic layer etching. Materials and reagents are varied systematically, so this pair needn't be a known or workable etch.", "surface": "β-ZrF₄(-111). The reacting atom is one of the top Zr atoms, chosen for its low coordination. It starts with 6 F as neighbours, of which 1 F is terminal.", "notation": "Each energy is that of its equation's right side less the left, so it's negative where energy is released. What isn't in square brackets is a gas. hfac is hexafluoroacetylacetonate.", "series": [{"series": "On fluorides and fluorinated surfaces, a metal atom takes 1 hfac in exchange for the surface's halide", "what_changes": "the surface", "here": "β-ZrF₄(-111)"}, {"series": "On surfaces of ZrF₄, a metal atom takes 1 hfac in exchange for the surface's halide", "what_changes": "the face or the site", "here": "β-ZrF₄(-111)"}, {"series": "On β-ZrF₄(-111), one Zr atom takes 1 of an anionic ligand in exchange for the surface's halide", "what_changes": "the ligand", "here": "hfac"}, {"series": "On β-ZrF₄(-111), one Zr atom takes one hfac after another", "what_changes": "their number", "here": 1}], "method": {"slab": "The slab was cut from the crystal, at r²SCAN+rVV10's lattice, as a stoichiometric and nonpolar one whose ending the learned potential PET-MAD chose. Both its sides were relaxed in r²SCAN+rVV10 before its lowest atoms were held. For this record DFT relaxed all but the 40 held atoms of the slab's 135 (Zr₂₇F₁₀₈), in a periodic cell of 12.59 by 15.35 Å at 112° (1.80 nm²) that is 30 Å high.", "dft": "Plane-wave PAW DFT in our DFT code, with a cutoff of 570 eV (around which the plane waves fade out), the Γ point alone, Gaussian smearing of 0.02 eV and a dipole correction. Each gas is one molecule in a box, at the same cutoff. Structures were converged on r²SCAN+rVV10's own forces, to 0.03 eV/Å unless a doubt says otherwise, by our optimiser, in which a learned potential only chooses the next point. Each energy is then a single point with a search for lower electronic states, magnetic ones included. The values in HSE06-D3(BJ), rev-vdW-DF2, RPBE and ωB97M-V are such single points on r²SCAN+rVV10's structures, and not those methods' own minima or saddles. RPBE has no dispersion term, so can put a state that dispersion binds, as it does a large adsorbed molecule, far too high.", "search": "Each changed surface was searched with the potential PET-MAD-S 1.6, learned from r²SCAN without spin, with D3(BJ) added, in 144 to 480 relaxations from random starts, short hot dynamics, ligands placed anew and hops of anions. Only forms in which every ligand is whole and bonded to the reacting atom, and no other metal atom has moved by over 1.6 Å, were counted. Those counts include a deeper search, from new starts and with more moves of anions, for the surface without its Zr atom and 4 F. The vacancy was also searched without the limit on moves, which gained 0.1 eV at most. Molecules' shapes and spins were searched with the learned potential OrbMol-v2. DFT relaxed the lowest one or few of each, and its own lowest is given. A lower form may exist.", "crystal": "The bulk crystal is ZrF₄ in the space group C2/c, relaxed in r²SCAN+rVV10, with a 3×3×4 mesh of k-points."}, "known_errors": ["This sort missed our check against the temperatures at which chlorosilanes and TiCl₄ begin to etch fluoride powders, which tests only an order. Over 17 cases, the energy of an atom's whole removal from one flat face in r²SCAN+rVV10 put 28 of 38 like pairs (74%) in the measured order, where the mark was 75% and chance gives 50%. Those cases rest on seven slabs, and no other ligand or sort of surface was tested.", "A search with twice the effort and another seed led DFT to a form of one of the changed surfaces over 0.1 eV lower in 11 of 46 repeated cases (by up to 1.33 eV). Those repeats were made without any deeper search. On halides, slabs with 1.5 to 2.1 times the atoms changed 12 cases' energies by 0.076 eV on average (2.1% of their mean size), and by at most 0.22. VASP, on the same structures and where it found the same total moments, changed 26 cases' energies by 0.035 eV on average (1.3% of their mean size), and by at most 0.18. A finer k-mesh changed 24 cases' energies by 0.007 eV on average (0.2% of their mean size), and by at most 0.08.", "With two or more ligands on the atom, one search alone can miss a far lower form. ", "Molecules and crystals passed our check of the changes between like cases, against measured or tabulated enthalpies, which include the vibrations that these energies lack. r²SCAN+rVV10's mean errors, with their shares of the enthalpies' mean size, were 0.17 eV (5%) for 19 sublimations of halides, 0.10 eV (9%) for 13 gaseous dimers and adducts, 0.31 eV (33%) for 9 gas reactions that each exchange two to four F for Cl (half of it from InF₃ alone) and 0.33 eV (35%) for 4 reactions that form gaseous acetylacetonates. In the first two groups its values mostly lie above the enthalpies. On r²SCAN+rVV10's structures the four shares were 4, 8, 50 and 52% in HSE06-D3(BJ); 11, 10, 39 and 46% in rev-vdW-DF2; 43, 42, 41 and 53% in RPBE; 4, 5, 35 and 24% in ωB97M-V.", "Energies are electronic ones, extrapolated to no smearing, with no zero-point, thermal or entropy terms and no spin–orbit coupling. They hold for this slab and coverage, and the slab's size wasn't varied for this case.", "These are differences between minima. No barrier was calculated, nor any decomposition of the ligands, and each gas is the one written molecule, though some would condense or form larger ones."], "values": [{"quantity": "energy to take up the last ligand from its acid", "definition": "[the starting surface] + Hhfac → [the surface with 1 hfac on its Zr atom and 1 F fewer] + HF", "eV": {"r²SCAN+rVV10": -0.15, "HSE06-D3(BJ)": -0.17, "rev-vdW-DF2": 0.02, "RPBE": 0.65, "ωB97M-V": -0.18}, "agreement": "The 4 methods with dispersion lie on both sides of zero, and span 0.20 eV, or 133% of r²SCAN+rVV10's value. RPBE, without dispersion, has the opposite sign to r²SCAN+rVV10."}, {"quantity": "energy for the atom to leave with its ligands", "definition": "[the surface with 1 hfac on its Zr atom and 1 F fewer] → [the surface without its Zr atom and 4 F] + ZrF₃(hfac)", "eV": {"r²SCAN+rVV10": 2.81, "HSE06-D3(BJ)": 2.51, "rev-vdW-DF2": 2.02, "RPBE": 0.11, "ωB97M-V": 2.8}, "agreement": "The 4 methods with dispersion agree on the sign, and span 0.79 eV, or 28% of r²SCAN+rVV10's value. RPBE, without dispersion, has the same sign as r²SCAN+rVV10."}, {"quantity": "energy for the atom to leave as its plain halide", "definition": "[the starting surface] → [the surface without its Zr atom and 4 F] + ZrF₄", "eV": {"r²SCAN+rVV10": 2.75, "HSE06-D3(BJ)": 2.41, "rev-vdW-DF2": 2.02, "RPBE": 0.52, "ωB97M-V": 2.74}, "agreement": "The 4 methods with dispersion agree on the sign, and span 0.73 eV, or 27% of r²SCAN+rVV10's value. RPBE, without dispersion, has the same sign as r²SCAN+rVV10."}, {"quantity": "energy of the whole removal from this site", "definition": "[the starting surface] + Hhfac → [the surface without its Zr atom and 4 F] + ZrF₃(hfac) + HF", "eV": {"r²SCAN+rVV10": 2.66, "HSE06-D3(BJ)": 2.35, "rev-vdW-DF2": 2.05, "RPBE": 0.76, "ωB97M-V": 2.62}, "agreement": "The 4 methods with dispersion agree on the sign, and span 0.61 eV, or 23% of r²SCAN+rVV10's value. RPBE, without dispersion, has the same sign as r²SCAN+rVV10."}, {"quantity": "energy of the whole removal from the bulk crystal", "definition": "[one Zr atom's share of the bulk crystal] + Hhfac → ZrF₃(hfac) + HF", "eV": {"r²SCAN+rVV10": 2.51, "HSE06-D3(BJ)": 2.22, "rev-vdW-DF2": 1.91, "RPBE": 0.61, "ωB97M-V": 2.5}, "agreement": "The 4 methods with dispersion agree on the sign, and span 0.60 eV, or 24% of r²SCAN+rVV10's value. RPBE, without dispersion, has the same sign as r²SCAN+rVV10."}], "states": {"about": "All of these are r²SCAN+rVV10's, unless a key names another method. An atom's number is its place in the cell, and a bonded neighbour is any atom within about 1.3 times the sum of the covalent radii. A slab's gap and edges are those of the whole thin slab at its k-points, surface states and underside included, so they aren't the material's own. Where a molecule has no bound empty level, its LUMO is a state of its box. The dipole is the whole cell's, and is positive where its positive end is on top. Numbers differ from state to state. Positions are those of the reacting atom, its ligands and their bonded neighbours, or of the atoms around a vacancy, with the vacuum along +z.", "each": [{"state": "the starting surface", "formula": "Zr₂₇F₁₀₈", "bonded_neighbours_Å": {"Zr17": "F112 1.88, F49 1.99, F70 2.06, F61 2.09, F73 2.10, F77 2.11"}, "bonds_that_tie_it_to_the_surface_Å": {"Zr17": [1.99, 2.06, 2.09, 2.1, 2.11]}, "bader_charges_e": {"Zr17": 2.89}, "gap_eV": {"r²SCAN+rVV10": 5.53, "HSE06-D3(BJ)": 7.02}, "band_edges_from_the_vacuum_eV": {"r²SCAN+rVV10": {"highest_filled": -10.1, "lowest_empty": -4.57}, "HSE06-D3(BJ)": {"highest_filled": -11.23, "lowest_empty": -4.21}}, "dipole_e_Å": 0.5, "positions_Å": "Zr17 1.14 2.70 14.74; F49 -0.49 1.56 14.67; F61 -0.09 4.36 14.44; F70 2.49 1.14 14.52; F73 2.74 4.02 14.41; F77 0.91 2.79 12.64; F112 1.22 2.90 16.60"}, {"state": "the surface with 1 hfac on its Zr atom and 1 F fewer", "formula": "Zr₂₇C₅HO₂F₁₁₃", "other_starts_relaxed_by_dft_lie_higher_by_eV": [0.0, 0.02, 0.03], "bonded_neighbours_Å": {"Zr17": "F49 1.92, F77 2.12, F73 2.13, F70 2.13, F61 2.14, O147 2.14, O135 2.16"}, "bonds_that_tie_it_to_the_surface_Å": {"Zr17": [2.12, 2.13, 2.13, 2.14]}, "ligands'_bonds_to_metal_atoms_Å": ["hfac: O135–Zr17 2.16, O147–Zr17 2.14"], "rise_from_its_starting_place_Å": 0.11, "bader_charges_e": {"Zr17": 2.87, "O135": -1.21, "O147": -1.21, "sum over the ligands": -0.65}, "gap_eV": {"r²SCAN+rVV10": 3.51, "HSE06-D3(BJ)": 4.37}, "band_edges_from_the_vacuum_eV": {"r²SCAN+rVV10": {"highest_filled": -8.06, "lowest_empty": -4.54}, "HSE06-D3(BJ)": {"highest_filled": -8.59, "lowest_empty": -4.22}}, "dipole_e_Å": 0.92, "positions_Å": "Zr17 1.21 2.78 14.85; F49 -0.36 1.67 14.98; F61 -0.17 4.32 14.29; F70 2.45 1.14 14.28; F73 2.89 4.00 14.40; F77 0.93 2.74 12.75; O135 1.07 4.29 16.38; C136 1.77 4.56 17.39; C137 1.51 5.95 17.99; F138 0.48 5.85 18.86; F139 1.17 6.83 17.06; F140 2.57 6.41 18.66; C141 2.65 3.69 18.03; C142 2.70 2.38 17.59; C143 3.53 1.33 18.34; F144 2.73 0.37 18.81; F145 4.21 1.86 19.36; F146 4.40 0.77 17.50; O147 2.10 1.91 16.58; H148 3.22 4.02 18.89"}, {"state": "Hhfac", "formula": "C₅H₂O₂F₆", "bonded_neighbours_Å": {"H1": "O14 1.01"}, "bader_charges_e": {"H1": 0.65, "O14": -1.16}}, {"state": "HF", "formula": "HF", "bonded_neighbours_Å": {"H1": "F2 0.92"}, "bader_charges_e": {"H1": 0.72, "F2": -0.72}}, {"state": "the surface without its Zr atom and 4 F", "formula": "Zr₂₆F₁₀₄", "other_starts_relaxed_by_dft_lie_higher_by_eV": [0.15, 0.15, 0.18, 0.33], "bonded_neighbours_Å": {"F58": "Zr11 1.89", "F73": "Zr9 2.07, Zr12 2.27", "F67": "Zr14 1.88", "F107": "Zr10 1.88", "Zr11": "F58 1.89, F71 2.02, F105 2.02, F70 2.05, F44 2.08, F59 2.09", "Zr10": "F107 1.88, F55 2.07, F75 2.08, F56 2.09, F57 2.11, F52 2.13, F110 2.28", "Zr5": "F113 1.87, F95 1.99, F102 2.05, F40 2.07, F38 2.07, F94 2.14", "Zr12": "8 F at 2.07 to 2.27"}, "gap_eV": {"r²SCAN+rVV10": 5.57, "HSE06-D3(BJ)": 7.06}, "dipole_e_Å": 0.59, "positions_Å": "Zr5 -2.68 0.66 13.76; Zr10 4.08 5.87 13.94; Zr11 -1.80 5.21 13.11; Zr12 3.36 3.15 10.77; F58 -1.34 3.99 14.48; F67 3.82 1.12 14.95; F73 1.38 3.25 11.87; F107 3.25 5.22 15.50"}, {"state": "ZrF₃(hfac)", "formula": "ZrC₅HO₂F₉", "other_starts_relaxed_by_dft_lie_higher_by_eV": [0.06], "bonded_neighbours_Å": {"Zr1": "F3 1.90, F2 1.90, F4 1.90, O17 2.14, O5 2.20"}, "bader_charges_e": {"Zr1": 2.76, "F2": -0.68, "F3": -0.68, "F4": -0.69, "O5": -1.22, "O17": -1.23}, "homo_lumo_gap_eV": {"r²SCAN+rVV10": 3.57, "HSE06-D3(BJ)": 4.41}, "positions_Å": "Zr1 11.34 10.57 9.67; F2 11.42 11.13 11.48; F3 12.55 9.18 9.24; F4 12.16 12.06 8.80; O5 9.87 9.05 10.25; C6 8.70 8.76 9.91; C7 8.10 7.56 10.66; F8 8.87 6.48 10.49; F9 6.86 7.27 10.24; F10 8.03 7.83 11.97; C11 7.94 9.42 8.94; C12 8.49 10.50 8.27; C13 7.67 11.23 7.20; F14 6.45 10.70 7.04; F15 7.52 12.52 7.55; F16 8.31 11.18 6.03; O17 9.65 10.99 8.44; H18 6.94 9.09 8.71"}, {"state": "ZrF₄", "formula": "ZrF₄", "bonded_neighbours_Å": {"Zr1": "F5 1.90, F3 1.90, F2 1.90, F4 1.90"}, "bader_charges_e": {"Zr1": 2.75, "F5": -0.69}}]}, "run_times": ["r²SCAN+rVV10 relaxation in our DFT code, with the learned potential PET-MAD choosing the steps, 15 runs (130 to 148 atoms): 48 to 245 s each on 16 vCPUs (AMD EPYC, Intel Xeon).", "r²SCAN+rVV10 single point in our DFT code, with a search for lower electronic states, 15 runs (130 to 148 atoms): 89 to 830 s each on 16 vCPUs (AMD EPYC, Intel Xeon).", "search for low forms with the learned potential PET-MAD and D3(BJ), 5 runs (130 to 148 atoms): 2,089 to 2,965 s each on 16 vCPUs (AMD EPYC, Intel Xeon).", "search for low forms with the learned potential PET-MAD and D3(BJ) (135 atoms): 2,997 s on 32 vCPUs (AMD EPYC).", "rev-vdW-DF2 single point in our DFT code, with a search for lower electronic states, 4 runs (130 to 148 atoms): 48 to 299 s each on 16 vCPUs (AMD EPYC, Intel Xeon).", "RPBE single point in our DFT code, with a search for lower electronic states, 4 runs (130 to 148 atoms): 39 to 408 s each on 16 vCPUs (AMD EPYC, AMD EPYC 9755).", "HSE06-D3(BJ) single point in our DFT code, with a search for lower electronic states, 3 runs (130 to 135 atoms): 20 to 23 s each on one H200.", "ωB97M-V single point in our DFT code, with a search for lower electronic states (135 atoms): 58 s on one H100.", "HSE06-D3(BJ) single point in our DFT code, with a search for lower electronic states (148 atoms): 815 s on 16 vCPUs (Intel Xeon).", "a run of our DFT code that needed more memory (148 atoms): 1,684 s on 16 vCPUs (Intel Xeon).", "ωB97M-V single point in our DFT code, with a search for lower electronic states (148 atoms): 2,051 s on 32 vCPUs (Intel Xeon).", "search for a molecule's low forms with the learned potential OrbMol-v2, 4 runs (2 to 18 atoms): 13 to 82 s each on 8 vCPUs (AMD EPYC, Intel Xeon).", "r²SCAN+rVV10 relaxation of a molecule in our DFT code, with the learned potential OrbMol-v2 choosing the steps, 5 runs (2 to 18 atoms): 12 to 40 s each on 16 vCPUs (AMD EPYC).", "r²SCAN+rVV10 single point of a molecule in our DFT code, with a search for lower electronic states, 3 runs (15 to 18 atoms): 29 to 68 s each on 16 vCPUs (AMD EPYC).", "rev-vdW-DF2 single point of a molecule in our DFT code, with a search for lower electronic states, 2 runs (15 to 18 atoms): 20 to 31 s each on 16 vCPUs (AMD EPYC).", "RPBE single point of a molecule in our DFT code, with a search for lower electronic states, 2 runs (15 to 18 atoms): 13 to 21 s each on 16 vCPUs (AMD EPYC).", "HSE06-D3(BJ) single point of a molecule in our DFT code, with a search for lower electronic states, 2 runs (5 to 15 atoms): 12 to 19 s each on one H200.", "ωB97M-V single point of a molecule in our DFT code, with a search for lower electronic states, 2 runs (5 to 15 atoms): 14 to 22 s each on one H200.", "r²SCAN+rVV10 single point of a molecule in our DFT code, with a search for lower electronic states, 2 runs (2 to 5 atoms): 32 to 44 s each on 8 vCPUs (AMD EPYC).", "rev-vdW-DF2 single point of a molecule in our DFT code, with a search for lower electronic states, 2 runs (2 to 5 atoms): 18 to 20 s each on 8 vCPUs (AMD EPYC).", "RPBE single point of a molecule in our DFT code, with a search for lower electronic states, 2 runs (2 to 5 atoms): 9 to 12 s each on 8 vCPUs (AMD EPYC).", "HSE06-D3(BJ) single point of a molecule in our DFT code, with a search for lower electronic states (2 atoms): 19 s on 8 vCPUs (AMD EPYC).", "ωB97M-V single point of a molecule in our DFT code, with a search for lower electronic states (2 atoms): 66 s on 8 vCPUs (AMD EPYC).", "ωB97M-V single point in our DFT code, with a search for lower electronic states, 2 runs (130 atoms): 57 to 63 s each on one H200.", "HSE06-D3(BJ) single point of a molecule in our DFT code, with a search for lower electronic states (18 atoms): 14 s on one H100.", "ωB97M-V single point of a molecule in our DFT code, with a search for lower electronic states (18 atoms): 25 s on one H100.", "r²SCAN+rVV10 single point of the bulk crystal in our DFT code, with a search for lower electronic states (30 atoms): 18 s on 16 vCPUs (AMD EPYC).", "rev-vdW-DF2 single point of the bulk crystal in our DFT code, with a search for lower electronic states (30 atoms): 11 s on 16 vCPUs (AMD EPYC).", "RPBE single point of the bulk crystal in our DFT code, with a search for lower electronic states (30 atoms): 10 s on 16 vCPUs (AMD EPYC).", "HSE06-D3(BJ) single point of the bulk crystal in our DFT code, with a search for lower electronic states (30 atoms): 23 s on one H200.", "ωB97M-V single point of the bulk crystal in our DFT code, with a search for lower electronic states (30 atoms): 36 s on one H200."]}